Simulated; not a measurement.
{"material": "PtIn₂ on SiGe(001)", "family": "metallic compounds on silicon and germanium", "design": {"semiconductor": "SiGe", "face": "(001)", "contact": "PtIn2"}, "name": "PtIn₂ on SiGe(001)", "semiconductor": "SiGe", "semiconductor_face": "(001)", "contact": "PtIn2", "contact_structure": "relaxed from COD 9009697", "contact_space_group": "Fm-3m", "spin": "none, so any magnetic order is left out", "terminating_element": null, "segregated_element": null, "method": "Periodic cells of alternating semiconductor and contact, each with two interfaces and its own orientation of the contact, which takes the strain. The learned potential PET-MAD chose each cell's endings and arrangement. Our DFT code then relaxed all but the semiconductor's middle in r²SCAN (PAW, 480 eV). A barrier joins r²SCAN's Fermi level to the bulk's HSE06 band edges through the electrostatic potential in that middle, with spin–orbit coupling in the valence edge. It and the interface energy are means of the cell's two interfaces. The interface energy is against the bulk semiconductor and the strained contact, whose strain energy is the learned potential's, at the chemical potentials given, which are in the middle of any range that is left free, and against the pure element for any added atoms. That with no reservoir has each cell at the potentials that favour it least, of those that the two crystals allow. A relaxation has settled once its forces are under 0.12 eV/Å and the next step promises under 0.03 eV, or once they are under 0.35 eV/Å and two steps have gained under 0.03 eV.", "check_against_measurements": {"summary": "This method failed its comparison with measurements on such contacts. Against published barriers of 12 compound contacts on Si and Ge, half of them sputtered nitrides and most with one reading, it was 0.30 eV off (root mean square). The difference between two contacts was 0.36 eV off, which is worse than the 0.26 eV of predicting none, and had the right sign in only 7 of 18 pairs that differ by 0.2 eV or more. Three of the nitrides, including the worst miss, had an amorphous layer at the interface, which the calculation lacks, but it fails without them too. SiGe and interface energies are unchecked. So these values are this method's, and aren't known to be a real contact's.", "properties": {}}, "notes": ["every interface is clean and at 0 K; the search lets the outer 3 to 4 Å of each crystal mix, which for a reactive metal can take up most or all of the contact, as that may be only 11 Å thick", "the search is short and can miss the lowest arrangement, and the barriers have no image lowering or band bending", "the k-mesh is shifted to leave out the zone's centre, so states at a band's very edge aren't sampled; a negative barrier means that the Fermi level lies in the band, and its size is rough", "VASP supplied the band edges' small steps from the k-mesh to the true extrema, and the spin–orbit shift", "SiGe is an ordered crystal, which stands for the alloy with equal parts"], "caution": "Some of these results are doubtful; see the notes after them.", "electron_barrier_eV": 0.83, "hole_barrier_eV": 0.21, "hse06_band_gap_eV": 1.03, "interface_energy_J_per_m2": 0.71, "interface_energy_with_no_reservoir_J_per_m2": 1.0, "values_are": "means over the cells", "cells_without_a_result": 0, "barrier_standard_error_eV": 0.07, "barrier_standard_error_is": "from the 0.14 eV by which such a contact's cells usually scatter", "chemical_potentials_against_the_elements_eV": {"Si": 0.01, "Ge": 0.01, "Pt": -0.92, "In": -0.45}, "cells": [{"contact_face": "(111)", "contact_strains_percent": [3.9, -0.0], "area_angstrom2": 92.2, "formula": "Ge58In34Pt21Si55", "electron_barrier_eV": 0.83, "hole_barrier_eV": 0.2, "interface_energy_J_per_m2": 0.61, "rough_electron_barriers_at_the_semiconductors_upper_and_lower_faces_from_the_field_in_its_middle_eV": [0.92, 0.74], "k_mesh": [4, 2, 1], "largest_force_eV_per_angstrom": 0.068, "relaxation_settled": true, "thickest_mixed_layer_angstrom": 0.4, "contact_atoms": 55, "contact_atoms_over_3.6_angstrom_from_the_semiconductors": 32, "structure_from_the_learned_potential": {"lattice_angstrom": [[-7.841, 0.0, 0.0], [-3.921, -11.762, 0.0], [-1.035, 3.902, 39.185]], "species": ["In", "In", "In", "In", "In", "Pt", "Pt", "Pt", "Pt", "Pt", "Si", "In", "In", "In", "In", "Ge", "Ge", "Ge", "Ge", "Ge", "Ge", "Si", "Si", "Si", "Si", "Si", "Si", "Ge", "Ge", "Ge", "Ge", "Ge", "Ge", "Si", "Si", "Si", "Si", "Si", "Si", "Ge", "Ge", "Ge", "Ge", "Ge", "Ge", "Si", "Si", "Si", "Si", "Si", "Si", "Ge", "Ge", "Ge", "Ge", "Ge", "Ge", "Si", "Si", "Si", "Si", "Si", "Si", "Ge", "Ge", "Ge", "Ge", "Ge", "Ge", "Si", "Si", "Si", "Si", "Si", "Si", "Ge", "Ge", "Ge", "Ge", "Ge", "Ge", "Si", "Si", "Si", "Si", "Si", "Si", "Ge", "Ge", "Ge", "Ge", "Ge", "Ge", "Si", "Si", "Si", "Si", "Si", "Si", "Ge", "Ge", "Ge", "Ge", "Ge", "Ge", "Si", "Si", "Si", "Si", "Si", "Si", "Ge", "Ge", "Ge", "Ge", "Ge", "Ge", "Si", "Si", "Si", "Si", "Si", "Si", "Ge", "Ge", "Pt", "Ge", "Ge", "Pt", "Pt", "Pt", "Pt", "Pt", "In", "In", "In", "In", "In", "In", "In", "In", "In", "In", "Pt", "Pt", "Pt", "Pt", "Pt", "In", "In", "In", "In", "In", "In", "In", "In", "In", "In", "Pt", "Pt", "Pt", "Pt", "Pt", "In", "In", "In", "In", "In"], "cartesian_positions_angstrom": [[-3.461, -8.219, -16.645], [-3.463, -3.52, -16.646], [-7.432, -1.11, -16.626], [-7.432, -10.619, -16.625], [-7.64, -5.866, -16.582], [-10.072, -10.608, -15.652], [-2.23, -1.125, -15.656], [-6.043, -7.931, -15.618], [-6.044, -3.809, -15.616], [-2.474, -5.872, -15.391], [-4.871, -5.869, -15.244], [-8.675, -8.373, -15.033], [-8.678, -3.359, -15.03], [-4.842, -1.452, -14.91], [-4.85, -10.286, -14.909], [-9.852, -11.426, -13.286], [-2.009, -0.318, -13.283], [-5.877, -7.236, -13.168], [-5.878, -4.508, -13.168], [-9.86, -7.116, -13.0], [-2.015, -4.621, -12.996], [-0.028, -0.078, -11.934], [-7.871, -11.666, -11.936], [-7.826, -7.664, -11.778], [-3.97, -7.751, -11.788], [-3.97, -3.994, -11.786], [-7.823, -4.081, -11.773], [-3.95, -1.916, -10.524], [-3.95, -9.829, -10.524], [-7.811, -2.011, -10.493], [-7.814, -9.733, -10.497], [-3.952, -5.874, -10.276], [-7.8, -5.875, -10.214], [-1.968, -1.965, -9.112], [-9.809, -9.785, -9.113], [-5.873, -1.969, -9.06], [-5.875, -9.781, -9.063], [-1.971, -5.876, -8.943], [-5.86, -5.876, -8.871], [-1.959, -0.006, -7.688], [-9.8, -11.746, -7.687], [-9.809, -7.871, -7.628], [-1.967, -3.883, -7.629], [-5.873, -3.878, -7.586], [-5.873, -7.877, -7.586], [-7.85, -7.856, -6.233], [-7.85, -3.903, -6.233], [-3.912, -7.855, -6.223], [-3.911, -3.904, -6.224], [-3.92, 0.001, -6.272], [0.0, 0.002, -6.272], [-7.841, -5.881, -4.852], [-7.841, -1.96, -4.852], [-3.921, -5.881, -4.852], [-3.921, -1.96, -4.852], [-7.841, -9.802, -4.852], [-3.921, -9.802, -4.852], [-5.881, -9.802, -3.465], [-5.881, -5.881, -3.465], [-9.802, -9.802, -3.465], [-1.96, -5.881, -3.465], [-1.96, -1.96, -3.465], [-5.881, -1.96, -3.465], [-5.881, -7.841, -2.079], [-5.881, -3.921, -2.079], [-9.802, -7.841, -2.079], [-1.96, -3.921, -2.079], [-5.881, -11.762, -2.079], [-9.802, -11.762, -2.079], [-3.921, -11.762, -0.693], [-3.921, -7.841, -0.693], [-7.841, -11.762, -0.693], [-7.841, -7.841, -0.693], [-7.841, -3.921, -0.693], [-3.921, -3.921, -0.693], [-3.921, -9.802, 0.693], [-3.921, -5.881, 0.693], [-7.841, -9.802, 0.693], [-7.841, -5.881, 0.693], [-7.841, -1.96, 0.693], [-3.921, -1.96, 0.693], [-5.881, -1.96, 2.079], [-9.802, -9.802, 2.079], [-1.96, -1.96, 2.079], [-5.881, -9.802, 2.079], [-5.881, -5.881, 2.079], [-1.96, -5.881, 2.079], [-9.802, -11.762, 3.465], [-9.802, -7.841, 3.465], [-5.881, -11.762, 3.465], [-5.881, -7.841, 3.465], [-5.881, -3.921, 3.465], [-1.96, -3.921, 3.465], [-3.921, -3.921, 4.852], [-7.841, -11.762, 4.852], [-7.841, -3.921, 4.852], [-3.921, -11.762, 4.852], [-3.921, -7.841, 4.852], [-7.841, -7.841, 4.852], [-3.885, -1.962, 6.229], [-7.829, -9.804, 6.274], [-7.868, -1.962, 6.16], [-3.936, -9.812, 6.267], [-3.908, -5.881, 6.273], [-7.857, -5.873, 6.266], [-5.924, -1.964, 7.482], [-1.9, -1.965, 7.621], [-5.887, -5.806, 7.655], [-9.809, -9.88, 7.657], [-9.8, -5.954, 7.719], [-5.879, -9.734, 7.72], [-5.938, -3.792, 8.978], [-5.94, -0.138, 8.978], [-5.837, -11.761, 9.049], [-1.914, -3.932, 9.05], [-5.851, -7.697, 9.098], [-9.772, -7.992, 9.1], [-3.91, -0.738, 10.194], [-3.908, -3.192, 10.195], [-3.859, -7.631, 10.516], [-7.824, -0.245, 10.505], [-7.778, -8.057, 10.515], [-7.822, -3.68, 10.506], [-8.621, -6.217, 11.774], [-4.702, -9.468, 11.775], [-8.387, -1.961, 11.937], [-8.542, -11.271, 12.159], [-4.621, -4.413, 12.167], [-3.514, -1.964, 12.411], [-3.191, -6.42, 12.472], [-7.112, -9.266, 12.474], [-10.997, -11.16, 12.666], [-7.076, -4.523, 12.671], [-5.885, -6.906, 13.404], [-9.805, -8.781, 13.406], [-6.095, -1.96, 13.459], [-5.839, -11.672, 13.472], [-1.918, -4.017, 13.476], [-3.245, -6.58, 15.269], [-7.163, -9.106, 15.269], [-3.361, -1.962, 15.313], [-11.077, -11.326, 15.402], [-7.157, -4.361, 15.404], [-9.79, -8.966, 16.214], [-5.871, -6.725, 16.213], [-1.974, -4.282, 16.242], [-5.939, -1.963, 16.263], [-5.894, -11.41, 16.239], [-4.608, -4.323, 17.09], [-0.716, -1.963, 17.095], [-8.526, -11.363, 17.089], [-4.594, -9.029, 17.065], [-8.515, -6.659, 17.064], [-9.766, -9.024, 18.972], [-5.845, -6.664, 18.972], [-1.936, -4.323, 18.986], [-5.912, -1.961, 19.001], [-5.856, -11.365, 18.985], [-8.5, -11.383, 19.812], [-4.558, -9.023, 19.808], [-8.479, -6.67, 19.808], [-4.58, -4.31, 19.814], [-0.71, -1.965, 19.851], [-3.272, -6.665, 20.743], [-7.218, -4.304, 20.784], [-3.342, -1.964, 20.78], [-11.139, -11.382, 20.789], [-7.194, -9.023, 20.74]]}, "structure_relaxed_in_r2scan": {"lattice_angstrom": [[-7.841, 0.0, 0.0], [-3.921, -11.762, 0.0], [-1.088, 3.897, 39.179]], "species": ["In", "In", "In", "In", "In", "Pt", "Pt", "Pt", "Pt", "Pt", "Si", "In", "In", "In", "In", "Ge", "Ge", "Ge", "Ge", "Ge", "Ge", "Si", "Si", "Si", "Si", "Si", "Si", "Ge", "Ge", "Ge", "Ge", "Ge", "Ge", "Si", "Si", "Si", "Si", "Si", "Si", "Ge", "Ge", "Ge", "Ge", "Ge", "Ge", "Si", "Si", "Si", "Si", "Si", "Si", "Ge", "Ge", "Ge", "Ge", "Ge", "Ge", "Si", "Si", "Si", "Si", "Si", "Si", "Ge", "Ge", "Ge", "Ge", "Ge", "Ge", "Si", "Si", "Si", "Si", "Si", "Si", "Ge", "Ge", "Ge", "Ge", "Ge", "Ge", "Si", "Si", "Si", "Si", "Si", "Si", "Ge", "Ge", "Ge", "Ge", "Ge", "Ge", "Si", "Si", "Si", "Si", "Si", "Si", "Ge", "Ge", "Ge", "Ge", "Ge", "Ge", "Si", "Si", "Si", "Si", "Si", "Si", "Ge", "Ge", "Ge", "Ge", "Ge", "Ge", "Si", "Si", "Si", "Si", "Si", "Si", "Ge", "Ge", "Pt", "Ge", "Ge", "Pt", "Pt", "Pt", "Pt", "Pt", "In", "In", "In", "In", "In", "In", "In", "In", "In", "In", "Pt", "Pt", "Pt", "Pt", "Pt", "In", "In", "In", "In", "In", "In", "In", "In", "In", "In", "Pt", "Pt", "Pt", "Pt", "Pt", "In", "In", "In", "In", "In"], "cartesian_positions_angstrom": [[-3.446, -8.219, -16.647], [-3.435, -3.522, -16.65], [-7.445, -1.065, -16.625], [-7.429, -10.636, -16.622], [-7.65, -5.863, -16.588], [-10.072, -10.578, -15.625], [-2.23, -1.156, -15.647], [-6.034, -7.925, -15.648], [-6.011, -3.831, -15.638], [-2.457, -5.875, -15.362], [-4.841, -5.887, -15.282], [-8.618, -8.408, -14.979], [-8.615, -3.33, -14.989], [-4.837, -1.483, -14.886], [-4.843, -10.249, -14.857], [-9.86, -11.466, -13.273], [-2.012, -0.293, -13.275], [-5.897, -7.223, -13.177], [-5.896, -4.532, -13.172], [-9.87, -7.113, -12.997], [-2.025, -4.62, -12.998], [-0.035, -0.104, -11.909], [-7.873, -11.66, -11.911], [-7.834, -7.682, -11.775], [-3.992, -7.77, -11.801], [-3.992, -3.986, -11.795], [-7.832, -4.071, -11.772], [-3.951, -1.922, -10.522], [-3.949, -9.838, -10.526], [-7.812, -2.023, -10.471], [-7.818, -9.734, -10.478], [-3.96, -5.88, -10.3], [-7.82, -5.878, -10.224], [-1.972, -1.965, -9.104], [-9.815, -9.794, -9.105], [-5.868, -1.984, -9.054], [-5.871, -9.775, -9.061], [-1.987, -5.879, -8.944], [-5.869, -5.88, -8.883], [-1.961, -0.002, -7.688], [-9.801, -11.756, -7.687], [-9.816, -7.875, -7.631], [-1.976, -3.884, -7.63], [-5.871, -3.887, -7.586], [-5.872, -7.874, -7.588], [-7.852, -7.855, -6.237], [-7.852, -3.906, -6.237], [-3.914, -7.853, -6.222], [-3.914, -3.908, -6.22], [-3.92, -0.0, -6.271], [-0.0, 0.002, -6.271], [-7.841, -5.881, -4.852], [-7.841, -1.96, -4.852], [-3.921, -5.881, -4.852], [-3.921, -1.96, -4.852], [-7.841, -9.802, -4.852], [-3.921, -9.802, -4.852], [-5.881, -9.802, -3.465], [-5.881, -5.881, -3.465], [-9.802, -9.802, -3.465], [-1.96, -5.881, -3.465], [-1.96, -1.96, -3.465], [-5.881, -1.96, -3.465], [-5.881, -7.841, -2.079], [-5.881, -3.921, -2.079], [-9.802, -7.841, -2.079], [-1.96, -3.921, -2.079], [-5.881, -11.762, -2.079], [-9.802, -11.762, -2.079], [-3.921, -11.762, -0.693], [-3.921, -7.841, -0.693], [-7.841, -11.762, -0.693], [-7.841, -7.841, -0.693], [-7.841, -3.921, -0.693], [-3.921, -3.921, -0.693], [-3.921, -9.802, 0.693], [-3.921, -5.881, 0.693], [-7.841, -9.802, 0.693], [-7.841, -5.881, 0.693], [-7.841, -1.96, 0.693], [-3.921, -1.96, 0.693], [-5.881, -1.96, 2.079], [-9.802, -9.802, 2.079], [-1.96, -1.96, 2.079], [-5.881, -9.802, 2.079], [-5.881, -5.881, 2.079], [-1.96, -5.881, 2.079], [-9.802, -11.762, 3.465], [-9.802, -7.841, 3.465], [-5.881, -11.762, 3.465], [-5.881, -7.841, 3.465], [-5.881, -3.921, 3.465], [-1.96, -3.921, 3.465], [-3.921, -3.921, 4.852], [-7.841, -11.762, 4.852], [-7.841, -3.921, 4.852], [-3.921, -11.762, 4.852], [-3.921, -7.841, 4.852], [-7.841, -7.841, 4.852], [-3.891, -1.961, 6.233], [-7.817, -9.8, 6.272], [-7.872, -1.961, 6.161], [-3.929, -9.813, 6.268], [-3.898, -5.884, 6.272], [-7.852, -5.871, 6.266], [-5.93, -1.96, 7.487], [-1.905, -1.96, 7.617], [-5.879, -5.817, 7.645], [-9.796, -9.87, 7.648], [-9.787, -5.954, 7.716], [-5.865, -9.731, 7.716], [-5.937, -3.807, 8.974], [-5.938, -0.12, 8.979], [-5.832, -11.755, 9.053], [-1.916, -3.929, 9.051], [-5.821, -7.696, 9.104], [-9.74, -7.991, 9.107], [-3.905, -0.742, 10.182], [-3.908, -3.181, 10.182], [-3.822, -7.651, 10.537], [-7.819, -0.24, 10.499], [-7.743, -8.024, 10.543], [-7.821, -3.694, 10.487], [-8.648, -6.098, 11.65], [-4.721, -9.565, 11.668], [-8.383, -1.969, 11.935], [-8.548, -11.276, 12.171], [-4.625, -4.396, 12.18], [-3.536, -1.96, 12.409], [-3.165, -6.361, 12.457], [-7.078, -9.322, 12.46], [-10.981, -11.147, 12.685], [-7.052, -4.532, 12.678], [-5.845, -6.938, 13.364], [-9.77, -8.751, 13.371], [-6.117, -1.96, 13.476], [-5.805, -11.704, 13.493], [-1.878, -3.994, 13.495], [-3.256, -6.588, 15.252], [-7.171, -9.083, 15.26], [-3.352, -1.962, 15.325], [-11.079, -11.318, 15.414], [-7.138, -4.365, 15.41], [-9.791, -8.943, 16.182], [-5.865, -6.727, 16.178], [-1.977, -4.29, 16.221], [-5.92, -1.949, 16.253], [-5.916, -11.396, 16.225], [-4.609, -4.327, 17.076], [-0.712, -1.955, 17.084], [-8.538, -11.346, 17.077], [-4.601, -9.028, 17.041], [-8.512, -6.657, 17.048], [-9.794, -9.026, 18.976], [-5.868, -6.66, 18.972], [-1.96, -4.328, 18.996], [-5.95, -1.964, 19.002], [-5.886, -11.349, 18.998], [-8.539, -11.403, 19.813], [-4.589, -9.005, 19.805], [-8.504, -6.678, 19.799], [-4.605, -4.296, 19.82], [-0.744, -1.964, 19.855], [-3.292, -6.661, 20.736], [-7.245, -4.324, 20.758], [-3.36, -1.967, 20.772], [-11.178, -11.364, 20.771], [-7.228, -9.032, 20.73]]}}, {"contact_face": "(110)", "contact_strains_percent": [6.0, -0.0], "area_angstrom2": 92.2, "formula": "Ge54In42Pt21Si54", "electron_barrier_eV": 0.88, "hole_barrier_eV": 0.16, "interface_energy_J_per_m2": 0.64, "k_mesh": [4, 2, 1], "largest_force_eV_per_angstrom": 0.041, "relaxation_settled": true, "thickest_mixed_layer_angstrom": 0.0, "contact_atoms": 63, "contact_atoms_over_3.6_angstrom_from_the_semiconductors": 45, "structure_from_the_learned_potential": {"lattice_angstrom": [[7.841, 0.0, 0.0], [0.0, 11.762, 0.0], [-3.934, 1.946, 41.012]], "species": ["Pt", "Pt", "Pt", "In", "In", "In", "In", "In", "In", "In", "In", "Pt", "Pt", "In", "Pt", "In", "In", "In", "Si", "Si", "Si", "Si", "Si", "Si", "Ge", "Ge", "Ge", "Ge", "Ge", "Ge", "Si", "Si", "Si", "Si", "Si", "Si", "Ge", "Ge", "Ge", "Ge", "Ge", "Ge", "Si", "Si", "Si", "Si", "Si", "Si", "Ge", "Ge", "Ge", "Ge", "Ge", "Ge", "Si", "Si", "Si", "Si", "Si", "Si", "Ge", "Ge", "Ge", "Ge", "Ge", "Ge", "Si", "Si", "Si", "Si", "Si", "Si", "Ge", "Ge", "Ge", "Ge", "Ge", "Ge", "Si", "Si", "Si", "Si", "Si", "Si", "Ge", "Ge", "Ge", "Ge", "Ge", "Ge", "Si", "Si", "Si", "Si", "Si", "Si", "Ge", "Ge", "Ge", "Ge", "Ge", "Ge", "Si", "Si", "Si", "Si", "Si", "Si", "Ge", "Ge", "Ge", "Ge", "Ge", "Ge", "Si", "Si", "Si", "Si", "Si", "Si", "Ge", "Ge", "Ge", "Ge", "Ge", "Ge", "Pt", "In", "In", "In", "In", "Pt", "Pt", "In", "In", "In", "In", "In", "In", "In", "In", "Pt", "Pt", "Pt", "In", "In", "In", "In", "In", "In", "Pt", "Pt", "Pt", "In", "In", "In", "In", "In", "In", "Pt", "Pt", "Pt", "In", "In", "In", "In", "In", "In", "Pt", "Pt", "Pt"], "cartesian_positions_angstrom": [[4.576, 11.731, -16.141], [7.196, 7.892, -16.14], [1.964, 3.927, -16.064], [4.538, 2.964, -16.084], [7.235, 4.898, -16.084], [7.188, 10.694, -16.084], [4.583, 8.929, -16.082], [1.937, 6.859, -16.038], [1.993, 1.001, -16.036], [5.881, 1.139, -14.077], [5.889, 6.723, -14.079], [0.566, 11.772, -13.876], [3.36, 7.842, -13.874], [3.173, 5.014, -13.825], [5.89, 3.931, -13.82], [0.758, 2.842, -13.821], [3.196, 10.764, -13.808], [0.736, 8.856, -13.801], [4.519, 7.899, -11.788], [7.245, 11.712, -11.792], [7.136, 3.915, -11.721], [4.621, 3.937, -11.724], [7.06, 7.861, -11.723], [4.706, 11.752, -11.724], [4.012, 1.952, -10.47], [7.751, 5.901, -10.469], [7.688, 1.925, -10.431], [4.074, 5.925, -10.428], [7.696, 9.796, -10.385], [4.067, 9.82, -10.386], [1.94, 1.96, -9.196], [1.981, 5.888, -9.195], [1.961, 9.805, -9.176], [5.847, 1.96, -8.909], [5.916, 5.893, -8.907], [5.881, 9.808, -8.845], [1.962, 3.923, -7.743], [1.974, 7.839, -7.734], [1.948, 11.77, -7.734], [5.882, 3.925, -7.558], [5.864, 0.019, -7.526], [5.898, 7.832, -7.525], [3.867, 0.002, -6.24], [3.884, 3.923, -6.254], [3.891, 7.838, -6.243], [0.029, 0.005, -6.244], [0.037, 3.92, -6.254], [0.054, 7.841, -6.24], [3.921, 1.96, -4.852], [3.921, 5.881, -4.852], [3.921, 9.802, -4.852], [0.0, 1.96, -4.852], [0.0, 5.881, -4.852], [0.0, 9.802, -4.852], [5.881, 9.802, -3.465], [5.881, 1.96, -3.465], [5.881, 5.881, -3.465], [1.96, 9.802, -3.465], [1.96, 1.96, -3.465], [1.96, 5.881, -3.465], [5.881, 0.0, -2.079], [5.881, 3.921, -2.079], [5.881, 7.841, -2.079], [1.96, 0.0, -2.079], [1.96, 3.921, -2.079], [1.96, 7.841, -2.079], [0.0, 7.841, -0.693], [0.0, 0.0, -0.693], [0.0, 3.921, -0.693], [3.921, 7.841, -0.693], [3.921, 0.0, -0.693], [3.921, 3.921, -0.693], [0.0, 9.802, 0.693], [0.0, 1.96, 0.693], [0.0, 5.881, 0.693], [3.921, 9.802, 0.693], [3.921, 1.96, 0.693], [3.921, 5.881, 0.693], [1.96, 5.881, 2.079], [1.96, 9.802, 2.079], [1.96, 1.96, 2.079], [5.881, 5.881, 2.079], [5.881, 9.802, 2.079], [5.881, 1.96, 2.079], [1.96, 7.841, 3.465], [1.96, 0.0, 3.465], [1.96, 3.921, 3.465], [5.881, 7.841, 3.465], [5.881, 0.0, 3.465], [5.881, 3.921, 3.465], [3.921, 3.921, 4.852], [3.921, 7.841, 4.852], [3.921, 0.0, 4.852], [7.841, 3.921, 4.852], [7.841, 7.841, 4.852], [7.841, 0.0, 4.852], [3.949, 5.877, 6.253], [3.966, 9.8, 6.24], [3.942, 1.964, 6.244], [7.813, 5.882, 6.253], [7.819, 9.796, 6.244], [7.795, 1.96, 6.241], [1.976, 9.785, 7.548], [1.943, 1.972, 7.548], [1.96, 5.878, 7.579], [5.893, 9.797, 7.719], [5.867, 1.956, 7.72], [5.88, 5.876, 7.727], [1.961, 11.758, 8.862], [1.92, 3.912, 8.929], [2.001, 7.842, 8.927], [5.903, 7.841, 9.168], [5.882, 11.756, 9.162], [5.857, 3.909, 9.17], [3.778, 11.725, 10.404], [0.144, 0.023, 10.404], [0.147, 7.859, 10.433], [3.771, 3.89, 10.436], [3.844, 7.859, 10.481], [0.074, 3.89, 10.482], [3.398, 1.906, 11.783], [0.515, 9.838, 11.783], [0.662, 1.939, 11.777], [0.545, 5.879, 11.765], [3.256, 9.808, 11.778], [3.364, 5.869, 11.765], [1.959, 5.875, 13.894], [7.1, 0.932, 13.94], [4.689, 4.786, 13.935], [4.661, 10.815, 13.941], [7.074, 6.962, 13.944], [4.508, 1.968, 14.007], [7.246, 9.778, 14.008], [1.94, 8.666, 14.133], [1.976, 3.087, 14.136], [3.296, 6.833, 16.147], [0.618, 4.918, 16.149], [5.911, 2.955, 16.15], [5.842, 8.794, 16.152], [3.256, 0.881, 16.178], [0.656, 10.868, 16.18], [5.876, 5.871, 16.176], [3.254, 9.824, 16.21], [0.658, 1.923, 16.211], [7.196, 6.927, 18.353], [1.981, 3.026, 18.355], [4.605, 10.842, 18.381], [1.931, 8.724, 18.354], [4.555, 4.823, 18.353], [7.146, 0.908, 18.38], [1.956, 5.875, 18.392], [4.56, 1.96, 18.383], [7.191, 9.786, 18.384], [3.303, 6.92, 20.549], [5.907, 3.014, 20.553], [0.686, 10.843, 20.552], [5.844, 8.737, 20.553], [0.607, 4.831, 20.548], [3.223, 0.908, 20.552], [5.874, 5.873, 20.557], [0.651, 1.965, 20.549], [3.257, 9.782, 20.55], [7.188, 6.929, 22.758], [1.98, 3.025, 22.739], [4.61, 10.846, 22.713], [1.926, 8.726, 22.74], [4.558, 4.822, 22.758], [7.139, 0.906, 22.712], [1.953, 5.875, 22.703], [4.558, 1.965, 22.729], [7.189, 9.784, 22.729]]}, "structure_relaxed_in_r2scan": {"lattice_angstrom": [[7.841, 0.0, 0.0], [0.0, 11.762, 0.0], [-3.932, 1.948, 41.016]], "species": ["Pt", "Pt", "Pt", "In", "In", "In", "In", "In", "In", "In", "In", "Pt", "Pt", "In", "Pt", "In", "In", "In", "Si", "Si", "Si", "Si", "Si", "Si", "Ge", "Ge", "Ge", "Ge", "Ge", "Ge", "Si", "Si", "Si", "Si", "Si", "Si", "Ge", "Ge", "Ge", "Ge", "Ge", "Ge", "Si", "Si", "Si", "Si", "Si", "Si", "Ge", "Ge", "Ge", "Ge", "Ge", "Ge", "Si", "Si", "Si", "Si", "Si", "Si", "Ge", "Ge", "Ge", "Ge", "Ge", "Ge", "Si", "Si", "Si", "Si", "Si", "Si", "Ge", "Ge", "Ge", "Ge", "Ge", "Ge", "Si", "Si", "Si", "Si", "Si", "Si", "Ge", "Ge", "Ge", "Ge", "Ge", "Ge", "Si", "Si", "Si", "Si", "Si", "Si", "Ge", "Ge", "Ge", "Ge", "Ge", "Ge", "Si", "Si", "Si", "Si", "Si", "Si", "Ge", "Ge", "Ge", "Ge", "Ge", "Ge", "Si", "Si", "Si", "Si", "Si", "Si", "Ge", "Ge", "Ge", "Ge", "Ge", "Ge", "Pt", "In", "In", "In", "In", "Pt", "Pt", "In", "In", "In", "In", "In", "In", "In", "In", "Pt", "Pt", "Pt", "In", "In", "In", "In", "In", "In", "Pt", "Pt", "Pt", "In", "In", "In", "In", "In", "In", "Pt", "Pt", "Pt", "In", "In", "In", "In", "In", "In", "Pt", "Pt", "Pt"], "cartesian_positions_angstrom": [[4.574, 11.735, -16.132], [7.196, 7.88, -16.132], [1.964, 3.926, -16.047], [4.534, 2.943, -16.099], [7.236, 4.908, -16.098], [7.184, 10.69, -16.062], [4.587, 8.923, -16.061], [1.936, 6.844, -16.032], [1.993, 1.008, -16.03], [5.884, 1.133, -14.078], [5.885, 6.718, -14.078], [0.569, 11.755, -13.84], [3.358, 7.855, -13.842], [3.205, 5.01, -13.84], [5.885, 3.925, -13.823], [0.723, 2.841, -13.84], [3.197, 10.76, -13.826], [0.732, 8.851, -13.823], [4.552, 7.883, -11.771], [7.212, 11.724, -11.772], [7.124, 3.914, -11.702], [4.639, 3.932, -11.704], [7.065, 7.859, -11.712], [4.699, 11.746, -11.713], [4.003, 1.946, -10.476], [7.761, 5.898, -10.474], [7.677, 1.928, -10.419], [4.086, 5.917, -10.418], [7.691, 9.797, -10.382], [4.072, 9.81, -10.381], [1.934, 1.959, -9.18], [1.988, 5.885, -9.179], [1.961, 9.803, -9.161], [5.833, 1.955, -8.909], [5.93, 5.889, -8.908], [5.881, 9.803, -8.838], [1.961, 3.921, -7.74], [1.976, 7.836, -7.728], [1.945, 11.769, -7.728], [5.882, 3.922, -7.567], [5.86, 0.018, -7.53], [5.903, 7.825, -7.53], [3.869, -0.001, -6.237], [3.891, 3.924, -6.253], [3.9, 7.839, -6.241], [0.022, 0.003, -6.241], [0.031, 3.918, -6.253], [0.052, 7.842, -6.237], [3.921, 1.96, -4.852], [3.921, 5.881, -4.852], [3.921, 9.802, -4.852], [0.0, 1.96, -4.852], [0.0, 5.881, -4.852], [0.0, 9.802, -4.852], [5.881, 9.802, -3.465], [5.881, 1.96, -3.465], [5.881, 5.881, -3.465], [1.96, 9.802, -3.465], [1.96, 1.96, -3.465], [1.96, 5.881, -3.465], [5.881, 0.0, -2.079], [5.881, 3.921, -2.079], [5.881, 7.841, -2.079], [1.96, 0.0, -2.079], [1.96, 3.921, -2.079], [1.96, 7.841, -2.079], [0.0, 7.841, -0.693], [0.0, 0.0, -0.693], [0.0, 3.921, -0.693], [3.921, 7.841, -0.693], [3.921, 0.0, -0.693], [3.921, 3.921, -0.693], [0.0, 9.802, 0.693], [0.0, 1.96, 0.693], [0.0, 5.881, 0.693], [3.921, 9.802, 0.693], [3.921, 1.96, 0.693], [3.921, 5.881, 0.693], [1.96, 5.881, 2.079], [1.96, 9.802, 2.079], [1.96, 1.96, 2.079], [5.881, 5.881, 2.079], [5.881, 9.802, 2.079], [5.881, 1.96, 2.079], [1.96, 7.841, 3.465], [1.96, 0.0, 3.465], [1.96, 3.921, 3.465], [5.881, 7.841, 3.465], [5.881, 0.0, 3.465], [5.881, 3.921, 3.465], [3.921, 3.921, 4.852], [3.921, 7.841, 4.852], [3.921, 0.0, 4.852], [7.841, 3.921, 4.852], [7.841, 7.841, 4.852], [7.841, 0.0, 4.852], [3.952, 5.877, 6.251], [3.973, 9.802, 6.238], [3.942, 1.963, 6.241], [7.809, 5.884, 6.251], [7.818, 9.798, 6.241], [7.788, 1.959, 6.238], [1.981, 9.786, 7.535], [1.938, 1.972, 7.535], [1.959, 5.879, 7.569], [5.896, 9.796, 7.721], [5.864, 1.96, 7.722], [5.88, 5.878, 7.729], [1.959, 11.759, 8.848], [1.908, 3.912, 8.913], [2.01, 7.845, 8.913], [5.908, 7.839, 9.167], [5.88, 11.759, 9.159], [5.85, 3.917, 9.167], [3.768, 11.734, 10.389], [0.15, 0.02, 10.389], [0.164, 7.86, 10.417], [3.752, 3.895, 10.418], [3.843, 7.866, 10.474], [0.074, 3.889, 10.473], [3.363, 1.92, 11.761], [0.552, 9.834, 11.762], [0.673, 1.938, 11.759], [0.591, 5.882, 11.734], [3.243, 9.816, 11.759], [3.324, 5.872, 11.735], [1.957, 5.876, 13.914], [7.108, 0.917, 13.951], [4.646, 4.771, 13.951], [4.646, 10.834, 13.952], [7.106, 6.978, 13.95], [4.511, 1.953, 13.978], [7.243, 9.798, 13.977], [1.94, 8.667, 14.13], [1.973, 3.083, 14.132], [3.301, 6.851, 16.167], [0.611, 4.899, 16.166], [5.913, 2.958, 16.141], [5.84, 8.792, 16.14], [3.257, 0.886, 16.164], [0.653, 10.864, 16.165], [5.877, 5.875, 16.144], [3.255, 9.821, 16.2], [0.656, 1.928, 16.2], [7.188, 6.928, 18.342], [1.986, 3.008, 18.359], [4.604, 10.84, 18.374], [1.924, 8.742, 18.359], [4.562, 4.822, 18.341], [7.146, 0.91, 18.373], [1.955, 5.875, 18.396], [4.566, 1.955, 18.352], [7.184, 9.794, 18.352], [3.308, 6.932, 20.547], [5.877, 2.985, 20.556], [0.676, 10.82, 20.556], [5.872, 8.764, 20.556], [0.6, 4.817, 20.546], [3.232, 0.93, 20.556], [5.874, 5.874, 20.555], [0.639, 1.962, 20.549], [3.269, 9.788, 20.549], [7.182, 6.928, 22.769], [1.982, 3.012, 22.738], [4.613, 10.84, 22.724], [1.924, 8.738, 22.737], [4.564, 4.82, 22.768], [7.135, 0.909, 22.723], [1.952, 5.875, 22.696], [4.558, 1.959, 22.769], [7.19, 9.789, 22.768]]}}, {"contact_face": "(111)", "contact_strains_percent": [4.8, -3.6], "area_angstrom2": 107.6, "formula": "Ge56In37Pt25Si62", "electron_barrier_eV": 0.74, "hole_barrier_eV": 0.29, "interface_energy_J_per_m2": 0.77, "rough_electron_barriers_at_the_semiconductors_upper_and_lower_faces_from_the_field_in_its_middle_eV": [0.81, 0.68], "k_mesh": [4, 2, 1], "largest_force_eV_per_angstrom": 0.106, "relaxation_settled": true, "thickest_mixed_layer_angstrom": 0.7, "contact_atoms": 62, "contact_atoms_over_3.6_angstrom_from_the_semiconductors": 35, "structure_from_the_learned_potential": {"lattice_angstrom": [[3.921, 7.841, 0.0], [-11.762, 3.921, 0.0], [-4.985, 2.183, 35.518]], "species": ["In", "In", "In", "In", "In", "In", "In", "In", "In", "In", "In", "In", "Pt", "Pt", "Pt", "Pt", "Pt", "Pt", "Si", "In", "Si", "Si", "Si", "Si", "Si", "Si", "Ge", "Ge", "Ge", "Ge", "Ge", "Ge", "Ge", "Si", "Si", "Si", "Si", "Si", "Si", "Si", "Ge", "Ge", "Ge", "Ge", "Ge", "Ge", "Ge", "Si", "Si", "Si", "Si", "Si", "Si", "Si", "Ge", "Ge", "Ge", "Ge", "Ge", "Ge", "Ge", "Si", "Si", "Si", "Si", "Si", "Si", "Si", "Ge", "Ge", "Ge", "Ge", "Ge", "Ge", "Ge", "Si", "Si", "Si", "Si", "Si", "Si", "Si", "Ge", "Ge", "Ge", "Ge", "Ge", "Ge", "Ge", "Si", "Si", "Si", "Si", "Si", "Si", "Si", "Ge", "Ge", "Ge", "Ge", "Ge", "Ge", "Ge", "Si", "Si", "Si", "Si", "Si", "Si", "Si", "Ge", "Ge", "Ge", "Ge", "Ge", "Ge", "Ge", "Si", "Si", "Si", "Si", "Si", "Si", "Si", "Ge", "Ge", "Ge", "Ge", "Ge", "Ge", "Ge", "Si", "Pt", "Si", "Si", "Si", "Pt", "Si", "Pt", "Pt", "Si", "In", "Pt", "Pt", "In", "In", "In", "In", "In", "Pt", "In", "In", "In", "In", "In", "In", "Pt", "Pt", "Pt", "Pt", "Pt", "Pt", "In", "In", "In", "In", "In", "In", "In", "In", "In", "In", "In", "In", "Pt", "Pt", "Pt", "Pt", "Pt", "Pt"], "cartesian_positions_angstrom": [[-5.653, 5.181, -15.873], [-10.33, 5.268, -15.83], [-1.177, 5.209, -15.729], [-3.748, 9.204, -15.759], [-8.255, 9.134, -15.742], [-3.066, 1.176, -15.648], [-7.982, 6.378, -14.162], [-6.028, 10.652, -14.024], [-3.408, 6.591, -13.982], [-0.952, 2.552, -13.906], [1.132, 6.171, -13.887], [-5.201, 2.392, -13.798], [-5.701, 5.026, -13.123], [-3.811, 9.414, -12.998], [-10.254, 5.297, -12.972], [-8.164, 9.355, -12.896], [-1.294, 5.097, -12.859], [1.002, 8.715, -12.815], [3.373, 7.922, -12.342], [-5.934, 7.749, -12.406], [-7.831, 4.086, -12.28], [-3.57, 4.382, -12.034], [-0.679, 7.36, -11.885], [-9.204, 7.436, -11.947], [0.255, 3.714, -11.59], [-2.897, 7.962, -11.37], [-3.682, 2.205, -10.739], [-7.939, 10.051, -10.494], [-3.862, 10.127, -10.469], [-7.987, 5.842, -10.487], [-0.014, 1.664, -10.354], [-3.857, 6.007, -10.292], [-0.118, 5.751, -10.23], [-5.71, 2.018, -9.251], [-5.896, 9.851, -9.151], [-5.944, 5.972, -9.113], [-1.996, 1.941, -9.038], [1.947, 5.87, -9.028], [-9.829, 5.757, -8.96], [-1.998, 5.832, -8.814], [-5.848, 3.951, -7.731], [-5.9, 7.899, -7.69], [-1.928, 7.936, -7.669], [-9.798, 7.802, -7.655], [1.92, 7.829, -7.631], [-9.796, 3.845, -7.579], [-1.965, 3.84, -7.54], [-0.022, -0.009, -6.24], [0.025, 3.912, -6.225], [-7.796, 3.904, -6.264], [-7.84, 7.848, -6.256], [-0.013, 7.853, -6.23], [-3.954, 3.915, -6.234], [-3.918, 7.872, -6.283], [0.0, 1.96, -4.852], [0.0, 5.881, -4.852], [-7.841, 5.881, -4.852], [-7.841, 9.802, -4.852], [-3.921, 1.96, -4.852], [-3.921, 5.881, -4.852], [-3.921, 9.802, -4.852], [-5.881, 9.802, -3.465], [-9.802, 5.881, -3.465], [-5.881, 1.96, -3.465], [-5.881, 5.881, -3.465], [1.96, 5.881, -3.465], [-1.96, 1.96, -3.465], [-1.96, 5.881, -3.465], [-9.802, 3.921, -2.079], [1.96, 3.921, -2.079], [-5.881, 3.921, -2.079], [-5.881, 7.841, -2.079], [1.96, 7.841, -2.079], [-1.96, 3.921, -2.079], [-1.96, 7.841, -2.079], [-3.921, 7.841, -0.693], [-7.841, 3.921, -0.693], [0.0, 7.841, -0.693], [-3.921, 3.921, -0.693], [-7.841, 7.841, -0.693], [0.0, 0.0, -0.693], [0.0, 3.921, -0.693], [-3.921, 9.802, 0.693], [-7.841, 5.881, 0.693], [-3.921, 1.96, 0.693], [-3.921, 5.881, 0.693], [-7.841, 9.802, 0.693], [0.0, 1.96, 0.693], [0.0, 5.881, 0.693], [-1.96, 5.881, 2.079], [-5.881, 1.96, 2.079], [1.96, 5.881, 2.079], [-1.96, 1.96, 2.079], [-5.881, 5.881, 2.079], [-5.881, 9.802, 2.079], [-9.802, 5.881, 2.079], [-1.96, 7.841, 3.465], [-5.881, 3.921, 3.465], [1.96, 7.841, 3.465], [-1.96, 3.921, 3.465], [-5.881, 7.841, 3.465], [-9.802, 3.921, 3.465], [1.96, 3.921, 3.465], [0.0, 3.921, 4.852], [0.0, 7.841, 4.852], [-7.841, 7.841, 4.852], [0.0, 0.0, 4.852], [-3.921, 3.921, 4.852], [-3.921, 7.841, 4.852], [-7.841, 3.921, 4.852], [-0.05, 5.882, 6.274], [-3.854, 1.948, 6.249], [-7.875, 9.847, 6.246], [0.11, 1.947, 6.268], [-3.99, 5.893, 6.267], [-3.996, 9.781, 6.248], [-7.761, 5.862, 6.174], [-1.978, 9.74, 7.537], [-2.058, 5.944, 7.657], [1.926, 5.919, 7.656], [-1.845, 1.868, 7.649], [-9.612, 5.849, 7.625], [-5.94, 5.821, 7.719], [-5.958, 9.846, 7.715], [-2.007, 3.902, 8.892], [-9.269, 7.863, 8.884], [-6.534, 7.846, 8.961], [-6.075, 3.742, 9.035], [-2.12, 7.924, 9.1], [-9.391, 3.954, 9.13], [1.871, 7.816, 9.16], [-3.961, 2.921, 10.103], [-0.056, 8.434, 10.63], [-3.949, 8.698, 10.722], [-10.798, 5.056, 10.772], [-0.631, 4.285, 10.81], [-7.692, 3.331, 10.951], [-8.281, 8.805, 11.022], [3.242, 7.357, 11.253], [1.489, 3.423, 11.226], [-1.505, 6.57, 11.317], [-5.419, 5.171, 11.448], [-6.117, 7.83, 11.403], [-2.848, 4.308, 11.673], [-8.203, 5.908, 12.285], [-1.784, 1.842, 12.297], [-6.094, 10.414, 12.353], [1.024, 6.144, 12.326], [-1.857, 9.674, 12.394], [-3.507, 7.054, 12.415], [1.163, 3.393, 14.031], [-5.94, 7.462, 14.136], [-7.856, 3.486, 14.182], [3.22, 7.364, 14.19], [-3.479, 3.61, 14.236], [-1.468, 7.285, 14.305], [0.926, 6.041, 15.054], [-1.086, 2.134, 15.003], [-5.6, 2.143, 15.118], [-6.222, 10.08, 15.138], [-3.731, 6.121, 15.241], [-8.2, 6.096, 15.084], [-10.453, 4.851, 16.054], [-8.484, 8.69, 15.99], [-1.288, 4.726, 16.005], [-5.916, 4.79, 16.102], [0.646, 8.694, 15.987], [-3.946, 8.741, 16.095], [0.998, 6.114, 17.823], [-0.971, 2.141, 17.81], [-5.602, 2.148, 17.88], [-6.196, 10.012, 17.893], [-3.604, 6.076, 17.926], [-8.172, 6.09, 17.87], [0.691, 8.744, 18.735], [-1.242, 4.775, 18.708], [-5.891, 4.78, 18.85], [-10.36, 4.753, 18.859], [-3.886, 8.646, 18.86], [-8.444, 8.747, 18.779]]}, "structure_relaxed_in_r2scan": {"lattice_angstrom": [[3.921, 7.841, 0.0], [-11.762, 3.921, 0.0], [-4.955, 2.182, 35.42]], "species": ["In", "In", "In", "In", "In", "In", "In", "In", "In", "In", "In", "In", "Pt", "Pt", "Pt", "Pt", "Pt", "Pt", "Si", "In", "Si", "Si", "Si", "Si", "Si", "Si", "Ge", "Ge", "Ge", "Ge", "Ge", "Ge", "Ge", "Si", "Si", "Si", "Si", "Si", "Si", "Si", "Ge", "Ge", "Ge", "Ge", "Ge", "Ge", "Ge", "Si", "Si", "Si", "Si", "Si", "Si", "Si", "Ge", "Ge", "Ge", "Ge", "Ge", "Ge", "Ge", "Si", "Si", "Si", "Si", "Si", "Si", "Si", "Ge", "Ge", "Ge", "Ge", "Ge", "Ge", "Ge", "Si", "Si", "Si", "Si", "Si", "Si", "Si", "Ge", "Ge", "Ge", "Ge", "Ge", "Ge", "Ge", "Si", "Si", "Si", "Si", "Si", "Si", "Si", "Ge", "Ge", "Ge", "Ge", "Ge", "Ge", "Ge", "Si", "Si", "Si", "Si", "Si", "Si", "Si", "Ge", "Ge", "Ge", "Ge", "Ge", "Ge", "Ge", "Si", "Si", "Si", "Si", "Si", "Si", "Si", "Ge", "Ge", "Ge", "Ge", "Ge", "Ge", "Ge", "Si", "Pt", "Si", "Si", "Si", "Pt", "Si", "Pt", "Pt", "Si", "In", "Pt", "Pt", "In", "In", "In", "In", "In", "Pt", "In", "In", "In", "In", "In", "In", "Pt", "Pt", "Pt", "Pt", "Pt", "Pt", "In", "In", "In", "In", "In", "In", "In", "In", "In", "In", "In", "In", "Pt", "Pt", "Pt", "Pt", "Pt", "Pt"], "cartesian_positions_angstrom": [[-5.66, 5.201, -15.85], [-10.416, 5.315, -15.807], [-1.212, 5.242, -15.735], [-3.819, 9.224, -15.713], [-8.26, 9.116, -15.611], [-3.141, 1.178, -15.688], [-8.05, 6.04, -14.083], [-6.019, 10.819, -13.909], [-3.409, 6.597, -13.957], [-1.173, 2.618, -13.949], [1.1, 6.155, -13.89], [-5.242, 2.366, -13.828], [-5.628, 4.984, -13.09], [-3.884, 9.41, -12.947], [-10.55, 5.501, -12.974], [-8.162, 9.517, -12.82], [-1.309, 5.084, -12.844], [0.898, 8.696, -12.85], [3.229, 7.994, -12.388], [-6.037, 7.744, -12.513], [-7.558, 3.94, -12.099], [-3.544, 4.389, -11.977], [-0.747, 7.346, -11.871], [-9.113, 7.468, -12.024], [0.317, 3.707, -11.658], [-2.959, 7.93, -11.334], [-3.668, 2.215, -10.75], [-7.892, 10.21, -10.442], [-3.809, 10.035, -10.367], [-8.005, 5.834, -10.511], [0.022, 1.673, -10.328], [-3.88, 6.005, -10.256], [-0.094, 5.75, -10.239], [-5.641, 2.007, -9.195], [-5.876, 9.875, -9.093], [-5.97, 5.954, -9.097], [-1.982, 1.941, -9.043], [1.972, 5.888, -9.016], [-9.796, 5.764, -8.946], [-1.985, 5.818, -8.816], [-5.837, 3.945, -7.712], [-5.908, 7.889, -7.683], [-1.904, 7.914, -7.66], [-9.793, 7.809, -7.654], [1.922, 7.842, -7.62], [-9.778, 3.869, -7.545], [-1.955, 3.835, -7.544], [-0.018, -0.008, -6.234], [0.027, 3.914, -6.227], [-7.781, 3.905, -6.245], [-7.841, 7.85, -6.251], [-0.006, 7.849, -6.215], [-3.936, 3.913, -6.226], [-3.91, 7.868, -6.288], [0.0, 1.96, -4.852], [0.0, 5.881, -4.852], [-7.841, 5.881, -4.852], [-7.841, 9.802, -4.852], [-3.921, 1.96, -4.852], [-3.921, 5.881, -4.852], [-3.921, 9.802, -4.852], [-5.881, 9.802, -3.465], [-9.802, 5.881, -3.465], [-5.881, 1.96, -3.465], [-5.881, 5.881, -3.465], [1.96, 5.881, -3.465], [-1.96, 1.96, -3.465], [-1.96, 5.881, -3.465], [-9.802, 3.921, -2.079], [1.96, 3.921, -2.079], [-5.881, 3.921, -2.079], [-5.881, 7.841, -2.079], [1.96, 7.841, -2.079], [-1.96, 3.921, -2.079], [-1.96, 7.841, -2.079], [-3.921, 7.841, -0.693], [-7.841, 3.921, -0.693], [0.0, 7.841, -0.693], [-3.921, 3.921, -0.693], [-7.841, 7.841, -0.693], [0.0, 0.0, -0.693], [0.0, 3.921, -0.693], [-3.921, 9.802, 0.693], [-7.841, 5.881, 0.693], [-3.921, 1.96, 0.693], [-3.921, 5.881, 0.693], [-7.841, 9.802, 0.693], [0.0, 1.96, 0.693], [0.0, 5.881, 0.693], [-1.96, 5.881, 2.079], [-5.881, 1.96, 2.079], [1.96, 5.881, 2.079], [-1.96, 1.96, 2.079], [-5.881, 5.881, 2.079], [-5.881, 9.802, 2.079], [-9.802, 5.881, 2.079], [-1.96, 7.841, 3.465], [-5.881, 3.921, 3.465], [1.96, 7.841, 3.465], [-1.96, 3.921, 3.465], [-5.881, 7.841, 3.465], [-9.802, 3.921, 3.465], [1.96, 3.921, 3.465], [0.0, 3.921, 4.852], [0.0, 7.841, 4.852], [-7.841, 7.841, 4.852], [0.0, 0.0, 4.852], [-3.921, 3.921, 4.852], [-3.921, 7.841, 4.852], [-7.841, 3.921, 4.852], [-0.046, 5.884, 6.266], [-3.852, 1.95, 6.256], [-7.876, 9.847, 6.244], [0.109, 1.949, 6.259], [-3.994, 5.893, 6.249], [-3.992, 9.786, 6.255], [-7.767, 5.861, 6.175], [-1.969, 9.74, 7.544], [-2.065, 5.955, 7.623], [1.924, 5.918, 7.653], [-1.831, 1.85, 7.645], [-9.619, 5.831, 7.62], [-5.934, 5.806, 7.704], [-5.96, 9.859, 7.716], [-2.006, 3.92, 8.851], [-9.238, 7.86, 8.862], [-6.546, 7.842, 8.925], [-6.048, 3.741, 9.056], [-2.149, 7.905, 9.082], [-9.408, 3.959, 9.161], [1.869, 7.81, 9.162], [-3.929, 2.915, 10.113], [-0.054, 8.434, 10.642], [-3.969, 8.67, 10.689], [-10.9, 5.131, 10.71], [-0.638, 4.31, 10.778], [-7.706, 3.294, 10.958], [-8.294, 8.799, 11.028], [3.284, 7.331, 11.242], [1.473, 3.463, 11.234], [-1.562, 6.61, 11.305], [-5.414, 5.131, 11.524], [-6.124, 7.805, 11.368], [-2.829, 4.299, 11.669], [-8.225, 5.906, 12.227], [-1.824, 1.8, 12.274], [-6.093, 10.378, 12.339], [1.017, 6.155, 12.29], [-1.86, 9.648, 12.364], [-3.526, 7.07, 12.439], [1.135, 3.398, 14.001], [-5.952, 7.45, 14.111], [-7.864, 3.487, 14.115], [3.204, 7.372, 14.149], [-3.442, 3.613, 14.222], [-1.462, 7.281, 14.279], [0.919, 6.057, 15.01], [-1.104, 2.132, 14.977], [-5.59, 2.153, 15.074], [-6.229, 10.078, 15.101], [-3.717, 6.12, 15.223], [-8.203, 6.098, 15.022], [-10.442, 4.854, 15.974], [-8.5, 8.692, 15.943], [-1.285, 4.729, 15.998], [-5.935, 4.788, 16.024], [0.63, 8.694, 15.973], [-3.959, 8.752, 16.019], [0.986, 6.129, 17.792], [-0.968, 2.161, 17.767], [-5.611, 2.149, 17.831], [-6.197, 10.033, 17.836], [-3.591, 6.084, 17.9], [-8.199, 6.105, 17.816], [0.679, 8.781, 18.742], [-1.235, 4.789, 18.717], [-5.934, 4.815, 18.747], [-10.408, 4.774, 18.779], [-3.866, 8.638, 18.789], [-8.447, 8.789, 18.735]]}}, {"contact_face": "(100)", "contact_strains_percent": [-3.2, -3.2], "area_angstrom2": 76.9, "formula": "Ge39In32Pt20Si42", "electron_barrier_eV": 0.86, "hole_barrier_eV": 0.18, "interface_energy_J_per_m2": 0.82, "rough_electron_barriers_at_the_semiconductors_upper_and_lower_faces_from_the_field_in_its_middle_eV": [0.78, 0.93], "k_mesh": [4, 4, 1], "largest_force_eV_per_angstrom": 0.065, "relaxation_settled": true, "thickest_mixed_layer_angstrom": 0.0, "contact_atoms": 52, "contact_atoms_over_3.6_angstrom_from_the_semiconductors": 31, "structure_from_the_learned_potential": {"lattice_angstrom": [[3.921, 7.841, 0.0], [-7.841, 3.921, 0.0], [-2.873, -2.629, 36.819]], "species": ["In", "In", "In", "In", "In", "In", "In", "In", "Pt", "Pt", "Pt", "Pt", "Si", "Ge", "Ge", "Si", "Ge", "Si", "Ge", "Si", "Si", "Si", "Si", "Si", "Ge", "Ge", "Ge", "Ge", "Ge", "Si", "Si", "Si", "Si", "Si", "Ge", "Ge", "Ge", "Ge", "Ge", "Si", "Si", "Si", "Si", "Si", "Ge", "Ge", "Ge", "Ge", "Ge", "Si", "Si", "Si", "Si", "Si", "Ge", "Ge", "Ge", "Ge", "Ge", "Si", "Si", "Si", "Si", "Si", "Ge", "Ge", "Ge", "Ge", "Ge", "Si", "Si", "Si", "Si", "Si", "Ge", "Ge", "Ge", "Ge", "Ge", "Si", "Si", "Si", "Si", "Si", "Ge", "Ge", "Ge", "Ge", "Ge", "Si", "Si", "Si", "Si", "Pt", "Pt", "Pt", "Pt", "In", "In", "In", "In", "In", "In", "In", "In", "Pt", "Pt", "Pt", "Pt", "In", "In", "In", "In", "In", "In", "In", "In", "Pt", "Pt", "Pt", "Pt", "In", "In", "In", "In", "In", "In", "In", "In", "Pt", "Pt", "Pt", "Pt"], "cartesian_positions_angstrom": [[-6.687, 4.778, -14.092], [-1.168, 6.884, -14.031], [1.942, 7.789, -14.02], [-3.93, 5.862, -13.776], [-0.019, 3.843, -13.772], [-4.991, 8.823, -13.75], [-1.976, 9.758, -13.734], [-2.885, 2.839, -13.693], [0.753, 6.034, -12.336], [-0.724, 1.603, -12.322], [-4.811, 3.903, -12.024], [-3.125, 7.867, -11.998], [-7.083, 3.942, -11.374], [-0.775, 7.677, -11.25], [-3.934, 5.87, -10.626], [-3.81, 9.636, -10.486], [-4.027, 2.131, -10.425], [0.045, 5.191, -10.251], [-0.024, 2.658, -10.229], [2.036, 5.804, -9.122], [-1.97, 5.791, -9.11], [-5.828, 5.972, -9.061], [-2.023, 2.038, -9.042], [-2.015, 9.804, -8.956], [1.96, 7.828, -7.743], [-1.941, 7.78, -7.661], [-5.914, 3.978, -7.649], [-5.805, 7.862, -7.583], [-2.017, 3.93, -7.568], [0.02, 7.825, -6.28], [-3.974, 3.934, -6.222], [-3.866, 7.831, -6.22], [-0.031, 0.013, -6.271], [0.011, 3.925, -6.252], [-3.921, 1.96, -4.852], [-3.921, 5.881, -4.852], [-3.921, 9.802, -4.852], [0.0, 1.96, -4.852], [0.0, 5.881, -4.852], [1.96, 5.881, -3.465], [-1.96, 1.96, -3.465], [-1.96, 5.881, -3.465], [-1.96, 9.802, -3.465], [-5.881, 5.881, -3.465], [1.96, 7.841, -2.079], [-1.96, 3.921, -2.079], [-1.96, 7.841, -2.079], [-5.881, 3.921, -2.079], [1.96, 3.921, -2.079], [-3.921, 7.841, -0.693], [0.0, 0.0, -0.693], [0.0, 3.921, -0.693], [0.0, 7.841, -0.693], [-3.921, 3.921, -0.693], [-3.921, 9.802, 0.693], [0.0, 1.96, 0.693], [0.0, 5.881, 0.693], [-3.921, 1.96, 0.693], [-3.921, 5.881, 0.693], [-1.96, 5.881, 2.079], [-1.96, 9.802, 2.079], [-5.881, 5.881, 2.079], [1.96, 5.881, 2.079], [-1.96, 1.96, 2.079], [-1.96, 7.841, 3.465], [-5.881, 3.921, 3.465], [1.96, 3.921, 3.465], [1.96, 7.841, 3.465], [-1.96, 3.921, 3.465], [0.0, 3.921, 4.852], [0.0, 7.841, 4.852], [-3.921, 3.921, 4.852], [-3.921, 7.841, 4.852], [0.0, 0.0, 4.852], [0.013, 5.91, 6.268], [-3.893, 1.929, 6.259], [-3.946, 5.912, 6.225], [-3.857, 9.787, 6.281], [-0.1, 1.938, 6.198], [-5.988, 5.901, 7.513], [2.014, 5.912, 7.664], [-1.996, 6.066, 7.653], [-1.973, 1.819, 7.717], [-1.874, 9.678, 7.715], [-1.9, 3.96, 8.742], [-5.785, 3.942, 8.831], [1.802, 3.891, 8.962], [1.917, 7.72, 9.306], [-1.834, 7.868, 9.405], [-3.827, 4.542, 10.16], [-0.108, 4.752, 10.208], [-4.291, 6.87, 10.272], [-3.687, 11.277, 10.325], [0.063, 7.04, 10.896], [-3.644, 8.982, 11.103], [-1.932, 3.55, 11.279], [-5.947, 4.984, 11.316], [1.041, 9.11, 12.573], [2.034, 6.136, 12.669], [-0.013, 2.277, 12.803], [-1.77, 8.055, 12.868], [-4.853, 7.114, 12.971], [-0.864, 5.301, 13.035], [-2.918, 10.925, 13.056], [-3.887, 4.169, 13.079], [2.906, 8.106, 14.494], [-0.912, 9.996, 14.615], [1.066, 4.202, 14.575], [-2.884, 6.17, 14.644], [0.036, 2.211, 16.169], [-3.868, 4.165, 16.271], [2.011, 6.162, 16.212], [-1.902, 8.099, 16.301], [1.045, 9.07, 16.239], [-2.923, 11.054, 16.219], [-0.905, 5.152, 16.283], [-4.861, 7.134, 16.274], [-3.869, 9.112, 17.92], [0.068, 7.121, 17.944], [-5.854, 5.14, 17.896], [-1.9, 3.183, 17.922], [-2.88, 11.045, 19.619], [1.03, 9.091, 19.622], [-4.844, 7.114, 19.53], [-0.935, 5.16, 19.605], [2.021, 6.152, 19.578], [-1.904, 8.117, 19.606], [0.052, 2.21, 19.575], [-3.874, 4.175, 19.575], [-2.936, 6.203, 21.236], [1.076, 4.112, 21.212], [-0.943, 10.022, 21.299], [3.012, 8.149, 21.272]]}, "structure_relaxed_in_r2scan": {"lattice_angstrom": [[3.921, 7.841, 0.0], [-7.841, 3.921, 0.0], [-2.859, -2.645, 36.754]], "species": ["In", "In", "In", "In", "In", "In", "In", "In", "Pt", "Pt", "Pt", "Pt", "Si", "Ge", "Ge", "Si", "Ge", "Si", "Ge", "Si", "Si", "Si", "Si", "Si", "Ge", "Ge", "Ge", "Ge", "Ge", "Si", "Si", "Si", "Si", "Si", "Ge", "Ge", "Ge", "Ge", "Ge", "Si", "Si", "Si", "Si", "Si", "Ge", "Ge", "Ge", "Ge", "Ge", "Si", "Si", "Si", "Si", "Si", "Ge", "Ge", "Ge", "Ge", "Ge", "Si", "Si", "Si", "Si", "Si", "Ge", "Ge", "Ge", "Ge", "Ge", "Si", "Si", "Si", "Si", "Si", "Ge", "Ge", "Ge", "Ge", "Ge", "Si", "Si", "Si", "Si", "Si", "Ge", "Ge", "Ge", "Ge", "Ge", "Si", "Si", "Si", "Si", "Pt", "Pt", "Pt", "Pt", "In", "In", "In", "In", "In", "In", "In", "In", "Pt", "Pt", "Pt", "Pt", "In", "In", "In", "In", "In", "In", "In", "In", "Pt", "Pt", "Pt", "Pt", "In", "In", "In", "In", "In", "In", "In", "In", "Pt", "Pt", "Pt", "Pt"], "cartesian_positions_angstrom": [[-6.673, 4.765, -14.049], [-1.216, 6.927, -14.004], [1.912, 7.802, -13.965], [-3.945, 5.866, -13.725], [-0.045, 3.853, -13.726], [-5.043, 8.817, -13.697], [-2.002, 9.765, -13.704], [-2.87, 2.869, -13.668], [0.678, 6.056, -12.323], [-0.699, 1.595, -12.305], [-4.817, 3.89, -12.008], [-3.152, 7.884, -11.98], [-7.088, 3.945, -11.336], [-0.803, 7.688, -11.201], [-3.918, 5.858, -10.612], [-3.813, 9.634, -10.45], [-4.02, 2.141, -10.396], [0.056, 5.163, -10.24], [-0.028, 2.665, -10.206], [2.044, 5.796, -9.099], [-1.966, 5.779, -9.094], [-5.823, 5.964, -9.061], [-2.024, 2.038, -9.018], [-2.009, 9.797, -8.934], [1.959, 7.821, -7.732], [-1.948, 7.776, -7.651], [-5.903, 3.973, -7.644], [-5.81, 7.851, -7.569], [-2.008, 3.926, -7.546], [0.02, 7.825, -6.276], [-3.967, 3.934, -6.213], [-3.872, 7.828, -6.211], [-0.028, 0.012, -6.27], [0.014, 3.922, -6.237], [-3.921, 1.96, -4.852], [-3.921, 5.881, -4.852], [-3.921, 9.802, -4.852], [0.0, 1.96, -4.852], [0.0, 5.881, -4.852], [1.96, 5.881, -3.465], [-1.96, 1.96, -3.465], [-1.96, 5.881, -3.465], [-1.96, 9.802, -3.465], [-5.881, 5.881, -3.465], [1.96, 7.841, -2.079], [-1.96, 3.921, -2.079], [-1.96, 7.841, -2.079], [-5.881, 3.921, -2.079], [1.96, 3.921, -2.079], [-3.921, 7.841, -0.693], [0.0, 0.0, -0.693], [0.0, 3.921, -0.693], [0.0, 7.841, -0.693], [-3.921, 3.921, -0.693], [-3.921, 9.802, 0.693], [0.0, 1.96, 0.693], [0.0, 5.881, 0.693], [-3.921, 1.96, 0.693], [-3.921, 5.881, 0.693], [-1.96, 5.881, 2.079], [-1.96, 9.802, 2.079], [-5.881, 5.881, 2.079], [1.96, 5.881, 2.079], [-1.96, 1.96, 2.079], [-1.96, 7.841, 3.465], [-5.881, 3.921, 3.465], [1.96, 3.921, 3.465], [1.96, 7.841, 3.465], [-1.96, 3.921, 3.465], [0.0, 3.921, 4.852], [0.0, 7.841, 4.852], [-3.921, 3.921, 4.852], [-3.921, 7.841, 4.852], [0.0, 0.0, 4.852], [0.057, 5.892, 6.238], [-3.891, 1.939, 6.252], [-3.95, 5.907, 6.218], [-3.861, 9.792, 6.29], [-0.082, 1.941, 6.211], [-5.973, 5.91, 7.534], [2.017, 5.898, 7.671], [-1.957, 5.995, 7.553], [-1.978, 1.826, 7.703], [-1.864, 9.676, 7.713], [-1.87, 3.961, 8.764], [-5.774, 3.948, 8.865], [1.871, 3.895, 9.003], [1.888, 7.737, 9.27], [-1.687, 7.755, 9.232], [-3.843, 4.701, 10.201], [-0.069, 4.71, 10.233], [-3.931, 7.089, 10.095], [-3.778, 11.335, 10.32], [0.062, 7.035, 10.91], [-3.86, 9.132, 11.263], [-1.988, 3.592, 11.279], [-6.022, 4.924, 11.32], [0.985, 9.144, 12.569], [1.928, 6.196, 12.795], [-0.068, 2.292, 12.771], [-1.838, 8.085, 12.807], [-4.913, 7.066, 12.887], [-0.907, 5.327, 13.008], [-2.987, 10.974, 13.114], [-3.934, 4.19, 13.067], [2.852, 8.169, 14.531], [-0.957, 10.012, 14.58], [1.032, 4.201, 14.546], [-2.916, 6.192, 14.614], [0.008, 2.242, 16.18], [-3.893, 4.185, 16.239], [1.978, 6.17, 16.206], [-1.92, 8.102, 16.274], [0.977, 9.088, 16.256], [-2.948, 11.068, 16.238], [-0.935, 5.177, 16.266], [-4.886, 7.15, 16.242], [-3.889, 9.114, 17.9], [0.053, 7.124, 17.947], [-5.868, 5.172, 17.877], [-1.939, 3.205, 17.908], [-2.887, 11.054, 19.588], [1.024, 9.093, 19.62], [-4.858, 7.124, 19.538], [-0.95, 5.16, 19.592], [2.007, 6.163, 19.558], [-1.916, 8.124, 19.592], [0.021, 2.221, 19.563], [-3.896, 4.179, 19.56], [-2.937, 6.213, 21.225], [1.055, 4.117, 21.212], [-0.956, 10.04, 21.275], [3.019, 8.134, 21.258]]}}], "notes_on_the_results": {"notes": ["at hole barriers under 0.13 eV the Fermi level is inside r²SCAN's own valence band, whose holes may hold the barrier up", "the search could add or remove atoms at the chemical potentials given, as if from a reservoir, and the interface energy includes what that gained; had the two crystals been their only source, with pure elements left over, the same cells would give 1.00 J/m², or less if those elements reacted in turn"]}, "run_times": ["structure search with the learned potential PET-MAD, 4 runs (133 to 180 atoms): 416 to 1,095 s each on 16 vCPUs (AMD EPYC, Intel Xeon).", "r²SCAN relaxation in our DFT code, 4 runs (133 to 180 atoms): 154 to 283 s each on 16 vCPUs (AMD EPYC).", "r²SCAN single point in our DFT code (168 atoms): 839 s on 16 vCPUs (AMD EPYC).", "r²SCAN single point in our DFT code, 2 runs (133 to 171 atoms): 217 to 229 s each on 16 vCPUs (AMD EPYC).", "r²SCAN single point in our DFT code (180 atoms): 119 s on 60 vCPUs (Intel Xeon)."]}